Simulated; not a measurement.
{"formula": "CrNbSe4", "space_group": "P2/m", "property": "magnetic moments under pressure", "method": {"name": "r²SCAN+rVV10, from cells of slightly less and more volume with the shape and atoms relaxed, at 0 K", "program": "dft", "known_error": "In our tests of r²SCAN on three strongly magnetic metals, the net moment's fall with pressure was within 12% of the measured one in two of them, but three times too small in YFe₂, and in 29 crystals whose d ln m/d ln V was 1 or more, another meta-GGA found no magnetic order in half, and typically differed by a factor of two in the rest."}, "notes": ["Its molecules, chains or layers are only weakly bound to one another, so the modulus, and any slope per GPa, is rough.", "The remaining notes are on the crystal's structure and ground state.", "Without a U, r²SCAN+rVV10 can turn an insulating sulfide or selenide with moments into a metal, as r²SCAN did GaV₄S₈ in our tests, though most such metals had no gap in HSE06 either.", "r²SCAN+rVV10 can give a metal moments that are too large, or that the real one lacks, and can choose the wrong order."], "values": {"log_moment_slope_with_log_volume": 0.19, "hydrostatic_bulk_modulus_GPa": 30.4}, "structure": {"cell": {"a": 6.049, "b": 3.497, "c": 6.617, "beta": 106.63}, "sites": [["Cr", "1a", 0, 0, 0], ["Nb", "1e", 0.5, 0.5, 0], ["Se", "2m", 0.2455, 0, 0.7496], ["Se", "2n", 0.2372, 0.5, 0.2433]], "relaxed_in": "r²SCAN+rVV10", "starting_structure": "a calculated one from the Alexandria database"}, "ground_state": {"method": "r²SCAN+rVV10", "program": "dft", "energy_above_hull_meV_per_atom": 34, "magnetic_order": "antiferromagnetic"}, "notes_on_the_results": {"notes": ["With 2% less and more volume (steps of 0.02 in ln V), and the shape and atoms relaxed, in the same magnetic order, the pressure changes by +0.67 and −0.54 GPa, which is a bulk modulus of 30.4 GPa. Each 1% of volume changes a by 0.19%, b by 0.19% and c by 0.59%, and the angles too.", "The integral of the spin density's size, which is 0.57 μB per atom, changes by −0.39% when squeezed and by +0.35% when stretched, so d ln m/d ln V is 0.19."]}, "run_times": {"this_property": ["r²SCAN+rVV10 relaxation in a fixed cell, 9 runs (12 atoms, 336 k-points, spin-polarised): from 55 s (3 steps) to 92 s (4 steps) on 16 vCPUs (AMD EPYC), summing to 10 min."]}}